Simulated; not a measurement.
{"formula": "Sc4Zr3O12", "space_group": "P1", "property": "Seebeck coefficient against doping and temperature", "of": {"carriers": "holes"}, "method": {"name": "Boltzmann equation at a constant relaxation time, on HSE06's bands with spin–orbit coupling, as our own script fitted them to its levels and r²SCAN's", "program": "The DFT code and BoltzTraP2 26.3.1", "known_error": "In our only tests with gaps over 1 eV in r²SCAN, on three oxides and TiCoSb, whose gaps reach 2.2 eV, it fell short of all 14 measured coefficients, typically by a third. Our checks add no k-points between the lines that a note describes, so a value can occasionally be off by several times what they show, above all where many bands cross near an edge, as in a supercell."}, "notes": ["Each mass is that of one parabolic band with as many holes and the same conductivity or Seebeck coefficient.", "The values without an axis are for grains of all orientations side by side. In so low a symmetry the axes are the conductivity's principal ones, which are found anew at each doping and temperature.", "While one sign of carrier conducts, the coefficient depends on how the relaxation time changes with energy, and not on its length. The second set of values has scattering in proportion to the density of states, which in doped crystals missed measurements by more, nearly always falling short, and sometimes had the wrong sign.", "Doping only moves the Fermi level in the static crystal's bands, which is crude at 10²¹ per cm³. Phonon drag and polarons are left out, and whether the crystal can be so doped or so heated isn't calculated.", "The remaining notes are on the crystal's structure and ground state.", "The gap in r²SCAN is typically 20 to 30% too narrow, by our tests."], "caution": "Some of these results are doubtful; see the notes after them.", "values": {"net_doping_per_cm3": [1e+18, 1e+19, 1e+20, 1e+21], "seebeck_coefficient_microvolt_per_K": {"300 K": [728, 529, 331, 134], "600 K": [782, 583, 385, 186], "900 K": [816, 617, 419, 221]}, "seebeck_coefficient_with_scattering_by_density_of_states_microvolt_per_K": {"300 K": [708, 509, 312, 119], "600 K": [762, 564, 365, 166], "900 K": [794, 596, 397, 198]}, "seebeck_coefficient_by_axis_microvolt_per_K": {"best conducting": {"300 K": [708, 509, 311, 112], "600 K": [764, 566, 367, 170], "900 K": [802, 604, 405, 208]}, "second": {"300 K": [758, 560, 365, 165], "600 K": [803, 604, 406, 204], "900 K": [830, 632, 433, 233]}, "third": {"300 K": [756, 558, 356, 152], "600 K": [796, 598, 399, 199], "900 K": [825, 626, 428, 229]}}, "conductivity_over_relaxation_time_1e18_per_ohm_m_s": {"300 K": [0.0055, 0.055, 0.54, 4.9], "600 K": [0.004, 0.04, 0.39, 3.6], "900 K": [0.003, 0.03, 0.3, 2.7]}, "conductivity_over_relaxation_time_by_axis_1e18_per_ohm_m_s": {"best conducting": {"300 K": [0.0098, 0.098, 0.96, 7.9], "600 K": [0.0061, 0.061, 0.6, 5.2], "900 K": [0.0042, 0.042, 0.42, 3.8]}, "second": {"300 K": [0.0034, 0.034, 0.34, 3.7], "600 K": [0.0031, 0.031, 0.31, 3.0], "900 K": [0.0026, 0.025, 0.25, 2.4]}, "third": {"300 K": [0.0032, 0.032, 0.32, 3.2], "600 K": [0.0027, 0.027, 0.27, 2.6], "900 K": [0.0022, 0.022, 0.21, 2.0]}}, "fermi_level_below_the_valence_band_top_eV": {"300 K": [-0.16, -0.1, -0.04, 0.03], "600 K": [-0.38, -0.26, -0.14, -0.01], "900 K": [-0.61, -0.43, -0.25, -0.06]}, "conductivity_mass_in_electron_masses": {"300 K": [5.1, 5.1, 5.2, 5.7], "600 K": [7.1, 7.1, 7.2, 7.8], "900 K": [9.4, 9.5, 9.5, 10]}, "seebeck_mass_in_electron_masses": {"300 K": [6.1, 6.1, 6.1, 5.2], "600 K": [4.7, 4.7, 4.6, 4.3], "900 K": [4.0, 4.0, 4.0, 3.8]}, "highest_power_factor_over_relaxation_time_1e10_W_per_m_K2_s": {"300 K": 9.7, "600 K": 12, "900 K": 13}, "doping_at_that_power_factor_per_cm3": {"300 K": 6e+20, "600 K": 1e+21, "900 K": 1e+21}, "seebeck_coefficient_at_that_power_factor_microvolt_per_K": {"300 K": 180, "600 K": 190, "900 K": 221}, "gap_of_these_bands_eV": 5.76}, "structure": {"cell": {"a": 6.148, "b": 6.172, "c": 12.327, "alpha": 99.58, "beta": 99.46, "gamma": 99.53}, "sites": [["Sc", "1a", 0, 0, 0], ["Sc", "1a", -0.0036, 1.0004, 0.4964], ["Sc", "1a", 0.2786, 0.214, 0.3143], ["Sc", "1a", 0.4565, 0.7519, 0.9606], ["Sc", "1a", 0.5304, 0.2878, 0.0876], ["Sc", "1a", 0.5275, 0.2788, 0.5841], ["Sc", "1a", 0.7449, 0.9214, 0.7268], ["Sc", "1a", 0.816, 0.4629, 0.3524], ["Zr", "1a", 0.1322, 0.5998, 0.6533], ["Zr", "1a", 0.1349, 0.6007, 0.1558], ["Zr", "1a", 0.2754, 0.2128, 0.8136], ["Zr", "1a", 0.4465, 0.7428, 0.4632], ["Zr", "1a", 0.7478, 0.9195, 0.2256], ["Zr", "1a", 0.8236, 0.4719, 0.8517], ["O", "1a", 0.0364, 0.6647, 0.9961], ["O", "1a", 0.0547, 0.667, 0.4943], ["O", "1a", 0.0765, 0.9292, 0.2027], ["O", "1a", 0.08, 0.9204, 0.7092], ["O", "1a", 0.1988, 0.286, 0.1084], ["O", "1a", 0.1977, 0.2773, 0.617], ["O", "1a", 0.2158, 0.5406, 0.8192], ["O", "1a", 0.2352, 0.5471, 0.3163], ["O", "1a", 0.3167, 0.0249, 0.4445], ["O", "1a", 0.3166, 0.0271, 0.9418], ["O", "1a", 0.4545, 0.7101, 0.1262], ["O", "1a", 0.4558, 0.7009, 0.6283], ["O", "1a", 0.5606, 0.1808, 0.2462], ["O", "1a", 0.5592, 0.1841, 0.7476], ["O", "1a", 0.559, 0.4283, 0.4488], ["O", "1a", 0.5593, 0.4272, 0.9443], ["O", "1a", 0.707, 0.7851, 0.3674], ["O", "1a", 0.7129, 0.7837, 0.8648], ["O", "1a", 0.7196, 0.0301, 0.0673], ["O", "1a", 0.7156, 0.0203, 0.5669], ["O", "1a", 0.811, 0.5082, 0.6855], ["O", "1a", 0.81, 0.5276, 0.1884], ["O", "1a", 0.9563, 0.1883, 0.8686], ["O", "1a", 0.957, 0.1844, 0.3671]], "relaxed_in": "r²SCAN", "starting_structure": "a calculated one from the Materials Project"}, "ground_state": {"method": "r²SCAN", "program": "dft", "energy_above_hull_meV_per_atom": 20, "magnetic_order": "none"}, "notes_on_the_results": {"notes": ["The holes are so heavy that they may hop rather than move in bands, which the calculation assumes.", "The bands are r²SCAN's, corrected by a fit to HSE06's own levels at 37 k-points. Near the edges the fit misses a point that is left out of it by about 4 meV, on average.", "The bands have a gap of 5.76 eV.", "Within 0.3 eV of their top, the valence bands have maxima at a point near k = (0.37, −0.28, 0.19) (2 valleys, in one spin–orbit branch), at a point near k = (0.37, −0.28, 0.19) (one valley, in one spin–orbit branch), at Γ (one valley, 0.03 eV lower), at a point near k = (0.23, −0.18, 0.31) (2 valleys, 0.10 eV lower) and further off at other points. Here k is in the reciprocal axes of the conventional cell. Valleys with a barrier of under 15 meV between them count as one. Where the coupling parts the spins, a valley that is named for a point may lie beside it. Where two bands cross, the interpolation can make the crossing look like a valley.", "The sums count the calculated bands' states within 1.2 eV of the band edges, with BoltzTraP2's limit on the Fermi function's argument (fd._FD_XMAX) set to 60. For the second set, our script finds the mean squared velocity at each energy in bins of 0.005 meV, on up to eight randomly shifted k-meshes.", "BoltzTraP2 interpolated the bands from 978 k-points that symmetry leaves distinct, and misses further points near the edges by about 1 meV. The crystal's lattice planes lie up to 11.9 Å apart, so each k-point near a band edge was put on a line of 16 across the zone, at right angles to those planes. As a check, the sums were repeated with lines of half as many, and with a Fourier series that is smoother from one line to the next, each time with other random shifts. That changes the given tables of Seebeck coefficients and conductivities by 3% or less, with a coefficient's size taken as at least 86 μV/K and at most 500.", "The highest power factor is sought among the dopings of 10¹⁷ to 10²¹ per cm³ that give the coefficient the carriers' own sign, and leave the Fermi level within 0.5 eV of the gap. At 900 K it is still rising at one of those limits."]}, "run_times": {"this_property": ["r²SCAN+SOC single point with band energies, 6 runs (38 atoms, 24 k-points): from 61 s (bands at 7 k-points) to 2.5 min (bands at 44 k-points) on 16 vCPUs (Intel Xeon), summing to 12 min.", "Gaussian-process model of a hybrid's correction to the bands, 3 runs: 2 to 3 s each on 4 vCPUs (Intel Xeon), summing to 7 s.", "HSE06+SOC single point with band energies, 5 runs (38 atoms, 12 k-points, bands at 6 k-points, light settings): 5.3 to 7.7 min each on 32 vCPUs (Intel Xeon), summing to 32 min.", "r²SCAN+SOC single point with band energies, 19 runs (38 atoms, 24 k-points): from 2.0 min (bands at 46 k-points) to 7.0 min (bands at 45 k-points) on 16 vCPUs (Intel Xeon), summing to 87 min.", "BoltzTraP2, band interpolation and Boltzmann transport, 3 runs (38 atoms, 80 bands): from 78 s (490 irreducible k-points) to 2.5 min (978 irreducible k-points) on 4 vCPUs, summing to 5.8 min.", "BoltzTraP2, band interpolation and search for valleys (38 atoms, 80 bands, 125 irreducible k-points): 4 s on 4 vCPUs (AMD EPYC).", "Together these used 44 vCPU-hours."]}}